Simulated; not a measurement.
{"material": "amorphous Sb₃₂Si₃₂Te₃₆", "family": "selector and phase-change alloys", "design": {"base": "Te", "second": "Sb", "second_percent": 32, "third": "Si", "third_percent": 32, "fourth": null, "fourth_percent": 0}, "nominal_atomic_percent": {"Sb": 32.0, "Si": 32.0, "Te": 36.0}, "method": "One cell of this glass, which learned potentials quenched from the melt and DFT then relaxed. One cell's values scatter about the glass's. The melts were cooled under a load, which was chosen to bring six trial glasses near their measured densities. So fast a quench leaves more disorder than a real glass has, and the composition may really crystallise or unmix. The cells were relaxed in r²SCAN+rVV10 at one k-point, without spin, first by VASP and then more tightly by our DFT code, which moved this cell's atoms by up to 0.03 Å. The density, the neighbours, the spectrum and HSE06's levels are our DFT code's, of the cells as it left them. The moduli, the formation energy and any dielectric constant are VASP's, of the cells as VASP had left them. A cell counts as relaxed if no force is over 0.15 eV/Å. A learned potential proposes how the ions follow a strain or a field, and directions in which it slides are pinned. That can leave one cell's modulus a fifth too high. The moduli are Voigt's averages, an upper bound. Neighbours are counted within 0.4 Å of the sum of their covalent radii but not across four-membered rings, and their means are over the atoms. The mean bond length averages each kind of bond's median. The formation energy is from the elements' crystals and molecules, whose runs had their own cutoff and k-meshes, with no correction. The electrons' responses are plain r²SCAN's. The spectrum is our DFT code's, of independent electrons on a 2×2×2 mesh, with the empty bands raised by HSE06's shift. Tauc's line is fitted where α is 100,000 to 400,000 per cm. The index is at 1550 nm, from that spectrum alone. The index leaves out the defects' absorption, below the Tauc gap or under 0.25 eV in r²SCAN. From that cut up to the foot of the range of Tauc's fit, or to 0.2 eV above the cut if that is higher, ε₂ is capped by a curve of Tauc's form, (1 − cut/E)², which is scaled to meet the spectrum there, so that ε₂ falls to zero with no step. That shape is a choice. The cut, and the share of ε₂ that the cap keeps, are the whole glass's. A nearly gapless cell's index can be a fifth from the others'. In plain r²SCAN this cell's gap is 0.31 eV at Γ, but 0.01 eV on the spectrum's mesh, so a gap at Γ overstates its band gap.", "check_against_measurements": {"summary": "Against measurements on chalcogenide films and glasses, this method's mean error, and its root-mean-square error in a change, were: density 3% low and 4% (32 cases, and 1 with no value); Young's modulus 14% low and 20% (32 cases); index 7% high and 11% (18 cases); dielectric constant κ 4% high and 24% (8 cases, and 2 with no value); Tauc gap 22% low and 29% (27 cases). Over amorphous materials of all sorts, they were 1% high and 2% for 50 bond lengths, and 1% high and 13% for 53 coordination numbers. Between like materials the Tauc gap did no better than predicting no change. There were too few cases to judge dielectric constant κ. No formation energy or thermal conductivity was compared. The check didn't have the cap on the spectrum, or our DFT code's relaxation, spectra and levels, so the errors with those are untested.", "properties": {"density": {"bar": "met", "least_change_taken_as_resolved": "10%"}, "Young's modulus": {"bar": "missed, with an error in a change of 20%, against a bar of 13% and 44% for predicting no change", "least_change_taken_as_resolved": "22%"}, "refractive index": {"bar": "missed, with an error in a change of 11%, against a bar of 3.5% and 22% for predicting no change", "least_change_taken_as_resolved": "13%"}, "mean bond length": {"bar": "missed, with an error in a change of 2.7% among films, against a bar of 2% and 22% for predicting no change", "least_change_taken_as_resolved": "4%"}, "mean coordination number": {"bar": "missed, with an error in a change of 13% (15% among films), against a bar of 10% and 69% for predicting no change", "least_change_taken_as_resolved": "17%"}}, "failed": {"Tauc gap, between like materials": "an error in a change of 29%, against a bar of 9% and 24% for predicting no change"}}, "atoms_in_the_cell": {"Sb": 32, "Si": 32, "Te": 36}, "density_g_per_cm3": 4.957, "youngs_modulus_gpa": null, "mean_coordination": 2.98, "mean_bond_length_angstrom": 2.634, "formation_energy_ev_per_atom": 0.085, "refractive_index": 4.314, "tauc_gap_ev": 0.618, "bulk_modulus_gpa": null, "shear_modulus_gpa": null, "hse06_gap_between_levels_at_gamma_ev": 0.417, "failures": ["It gave no response to a field. As VASP had left it, its gap in r²SCAN is under 0.25 eV, which is too narrow for a finite field."], "structure_from_the_learned_potential": {"cubic_cell_side_angstrom": 14.626, "positions_angstrom": {"Sb": [[13.235, 9.454, 9.194], [5.803, 5.688, 4.33], [7.453, 13.646, 12.986], [9.605, 8.753, 4.291], [10.228, 9.928, 12.172], [8.643, 5.035, 6.702], [12.056, 5.543, 14.425], [10.176, 5.891, 4.426], [7.257, 0.771, 10.68], [11.895, 6.219, 11.622], [2.246, 8.294, 13.812], [13.49, 8.469, 6.434], [9.388, 14.426, 5.389], [4.318, 4.618, 0.115], [5.136, 9.405, 5.749], [12.626, 5.764, 6.131], [3.406, 5.349, 2.772], [7.65, 11.145, 11.378], [7.416, 1.734, 4.594], [5.128, 13.761, 6.414], [10.71, 8.321, 1.529], [0.337, 5.336, 14.098], [11.84, 12.749, 14.322], [8.078, 4.473, 2.557], [12.025, 13.634, 10.395], [5.418, 2.65, 11.881], [0.894, 8.687, 10.898], [7.0, 3.637, 14.153], [5.408, 14.491, 3.651], [9.149, 8.931, 7.85], [7.465, 12.222, 5.664], [0.665, 3.252, 1.393]], "Si": [[14.585, 11.573, 8.564], [14.47, 2.204, 11.012], [5.107, 10.416, 11.429], [12.963, 11.406, 3.457], [9.823, 14.441, 13.866], [1.296, 14.388, 14.04], [13.316, 12.677, 6.918], [9.977, 2.712, 1.904], [1.06, 8.858, 5.125], [11.379, 3.056, 0.041], [1.653, 1.53, 4.714], [2.48, 4.919, 10.649], [0.493, 8.205, 2.945], [11.884, 9.861, 4.909], [9.032, 0.635, 1.315], [4.374, 6.293, 11.202], [13.616, 0.027, 13.842], [12.766, 0.582, 2.682], [4.391, 6.807, 13.471], [9.449, 13.605, 2.929], [10.707, 1.748, 12.817], [1.266, 2.783, 7.623], [2.673, 12.784, 12.989], [13.231, 1.765, 0.722], [4.347, 9.845, 13.531], [12.719, 0.979, 11.936], [11.671, 13.1, 2.312], [1.6, 11.129, 5.378], [14.453, 12.633, 4.841], [14.524, 12.899, 10.491], [1.213, 3.684, 12.27], [0.218, 0.014, 3.613]], "Te": [[4.311, 8.513, 9.854], [13.75, 3.291, 8.861], [12.467, 0.2, 7.87], [7.516, 11.174, 8.54], [6.382, 1.58, 7.193], [6.329, 8.274, 3.444], [9.264, 10.394, 0.204], [0.554, 6.223, 9.66], [4.22, 11.967, 0.195], [2.422, 2.046, 13.994], [4.046, 12.673, 10.819], [6.972, 7.182, 7.543], [13.713, 6.175, 3.005], [6.399, 4.932, 10.531], [0.755, 3.791, 5.376], [9.296, 7.383, 11.617], [1.675, 13.585, 1.818], [2.96, 7.456, 6.007], [3.749, 2.172, 3.495], [2.332, 11.301, 7.784], [1.894, 0.428, 6.981], [9.494, 2.542, 10.758], [2.911, 8.132, 2.055], [6.281, 8.355, 14.114], [14.114, 10.107, 1.589], [6.565, 1.1, 0.785], [3.402, 3.516, 8.76], [1.466, 0.307, 10.489], [11.073, 11.504, 6.644], [7.591, 11.889, 2.765], [3.732, 11.343, 4.085], [10.781, 5.894, 8.336], [0.481, 11.491, 12.564], [13.182, 8.487, 12.703], [8.91, 6.323, 0.559], [11.443, 2.346, 3.984]]}}, "structure_relaxed_by_dft": {"cubic_cell_side_angstrom": 14.651, "positions_angstrom": {"Sb": [[13.126, 9.337, 9.177], [5.607, 5.547, 4.497], [7.54, 13.631, 13.118], [9.515, 8.78, 4.3], [10.34, 10.031, 12.03], [8.593, 4.994, 6.453], [12.151, 5.598, 14.306], [10.325, 5.999, 4.349], [7.137, 0.738, 10.827], [12.068, 6.291, 11.48], [2.304, 8.378, 13.735], [13.335, 8.572, 6.4], [9.3, 14.477, 5.342], [4.223, 4.676, 0.23], [4.96, 9.305, 5.975], [12.648, 5.812, 6.262], [3.261, 5.399, 2.878], [7.749, 11.265, 11.245], [7.339, 1.765, 4.579], [5.112, 13.741, 6.443], [10.581, 8.291, 1.432], [0.398, 5.388, 14.03], [11.887, 12.825, 14.319], [8.133, 4.518, 2.558], [12.011, 13.762, 10.381], [5.356, 2.708, 11.988], [1.144, 8.822, 10.932], [6.9, 3.641, 14.344], [5.338, 14.496, 3.675], [9.266, 8.796, 7.697], [7.443, 12.221, 5.534], [0.616, 3.425, 1.437]], "Si": [[14.458, 11.498, 8.607], [14.586, 2.216, 11.047], [5.231, 10.441, 11.514], [12.968, 11.438, 3.414], [9.913, 14.52, 13.873], [1.281, 14.439, 14.081], [13.284, 12.666, 6.92], [10.014, 2.788, 1.877], [0.937, 8.858, 5.152], [11.404, 3.124, 14.648], [1.647, 1.515, 4.71], [2.646, 4.901, 10.763], [0.467, 8.161, 2.956], [11.776, 9.986, 4.829], [9.123, 0.691, 1.293], [4.532, 6.281, 11.347], [13.635, 0.091, 13.857], [12.79, 0.61, 2.67], [4.432, 6.863, 13.601], [9.489, 13.647, 2.872], [10.748, 1.801, 12.797], [1.31, 2.859, 7.665], [2.663, 12.837, 13.004], [13.263, 1.837, 0.715], [4.428, 9.908, 13.622], [12.78, 1.049, 11.929], [11.72, 13.147, 2.271], [1.54, 11.134, 5.404], [14.438, 12.644, 4.846], [14.474, 12.913, 10.504], [1.344, 3.638, 12.335], [0.201, 0.001, 3.617]], "Te": [[4.522, 8.505, 9.945], [13.825, 3.36, 8.94], [12.663, 0.247, 7.883], [7.643, 11.063, 8.398], [6.452, 1.505, 7.225], [6.191, 8.132, 3.693], [9.358, 10.42, 0.085], [0.724, 6.284, 9.847], [4.205, 12.067, 0.213], [2.46, 2.062, 14.125], [4.108, 12.674, 10.851], [7.022, 7.094, 7.559], [13.787, 6.057, 2.941], [6.606, 4.936, 10.77], [0.629, 3.726, 5.384], [9.445, 7.482, 11.505], [1.55, 13.47, 1.806], [2.757, 7.425, 6.144], [3.694, 2.15, 3.4], [2.195, 11.263, 7.842], [1.957, 0.49, 6.996], [9.434, 2.408, 10.728], [2.908, 8.135, 2.186], [6.325, 8.402, 14.324], [14.082, 10.06, 1.592], [6.6, 0.982, 0.778], [3.477, 3.536, 8.785], [1.468, 0.241, 10.493], [11.003, 11.604, 6.601], [7.617, 11.953, 2.608], [3.755, 11.325, 4.238], [10.685, 5.614, 8.291], [0.439, 11.57, 12.635], [13.311, 8.543, 12.601], [8.933, 6.219, 0.369], [11.483, 2.388, 3.954]]}}, "structure_as_vasp_had_left_it": {"cubic_cell_side_angstrom": 14.654, "positions_angstrom": {"Sb": [[13.112, 9.335, 9.177], [5.603, 5.546, 4.504], [7.539, 13.635, 13.132], [9.502, 8.797, 4.321], [10.332, 10.026, 12.001], [8.599, 4.997, 6.436], [12.138, 5.604, 14.329], [10.34, 6.014, 4.329], [7.143, 0.738, 10.829], [12.064, 6.273, 11.49], [2.299, 8.365, 13.748], [13.342, 8.582, 6.394], [9.311, 14.49, 5.346], [4.224, 4.668, 0.226], [4.972, 9.311, 5.986], [12.655, 5.816, 6.248], [3.256, 5.405, 2.875], [7.741, 11.274, 11.232], [7.339, 1.774, 4.571], [5.11, 13.757, 6.451], [10.571, 8.298, 1.435], [0.392, 5.392, 14.035], [11.889, 12.817, 14.322], [8.124, 4.503, 2.567], [12.002, 13.758, 10.39], [5.354, 2.71, 11.994], [1.138, 8.815, 10.944], [6.915, 3.645, 14.352], [5.334, 14.495, 3.671], [9.293, 8.802, 7.699], [7.443, 12.232, 5.532], [0.629, 3.422, 1.44]], "Si": [[14.455, 11.503, 8.613], [14.586, 2.211, 11.055], [5.224, 10.436, 11.508], [12.972, 11.446, 3.418], [9.919, 14.526, 13.88], [1.284, 14.437, 14.088], [13.288, 12.674, 6.925], [10.025, 2.784, 1.883], [0.949, 8.874, 5.152], [11.414, 3.118, 0.007], [1.645, 1.516, 4.71], [2.639, 4.895, 10.766], [0.479, 8.18, 2.957], [11.776, 9.997, 4.829], [9.134, 0.691, 1.296], [4.525, 6.276, 11.342], [13.644, 0.085, 13.866], [12.804, 0.606, 2.67], [4.437, 6.856, 13.595], [9.498, 13.651, 2.873], [10.758, 1.802, 12.808], [1.299, 2.856, 7.67], [2.663, 12.833, 13.01], [13.274, 1.832, 0.717], [4.431, 9.902, 13.618], [12.786, 1.043, 11.94], [11.728, 13.152, 2.275], [1.543, 11.147, 5.409], [14.442, 12.65, 4.85], [14.473, 12.913, 10.512], [1.34, 3.636, 12.338], [0.207, 14.653, 3.618]], "Te": [[4.506, 8.501, 9.938], [13.815, 3.356, 8.949], [12.662, 0.25, 7.89], [7.631, 11.063, 8.381], [6.461, 1.521, 7.227], [6.198, 8.133, 3.693], [9.357, 10.425, 0.067], [0.714, 6.277, 9.846], [4.212, 12.062, 0.21], [2.465, 2.058, 14.126], [4.103, 12.672, 10.851], [7.036, 7.104, 7.555], [13.811, 6.071, 2.943], [6.6, 4.935, 10.754], [0.621, 3.725, 5.388], [9.433, 7.463, 11.513], [1.566, 13.471, 1.812], [2.761, 7.426, 6.143], [3.694, 2.162, 3.405], [2.191, 11.271, 7.849], [1.954, 0.488, 6.997], [9.445, 2.416, 10.74], [2.922, 8.155, 2.178], [6.331, 8.397, 14.323], [14.078, 10.067, 1.591], [6.608, 0.975, 0.777], [3.47, 3.526, 8.79], [1.466, 0.238, 10.495], [11.005, 11.615, 6.606], [7.622, 11.962, 2.6], [3.76, 11.339, 4.246], [10.69, 5.64, 8.283], [0.435, 11.566, 12.643], [13.305, 8.541, 12.6], [8.93, 6.208, 0.368], [11.497, 2.384, 3.96]]}}, "notes_on_the_results": {"why_null": "Values of youngs_modulus_gpa, bulk_modulus_gpa and shear_modulus_gpa that aren't known to be sound are left out."}, "run_times": ["melt and quench on a learned NEP in LAMMPS, and an anneal on PET-MAD-S 1.6, 6 runs (100 atoms): 1,237 to 1,285 s each on 4 vCPUs (AMD EPYC).", "r²SCAN+rVV10 relaxation in our DFT code, 6 runs (100 atoms): 59 to 155 s each on 8 vCPUs (AMD EPYC, Intel Xeon).", "r²SCAN optical spectrum and HSE06 levels in our DFT code, 6 runs (100 atoms): 89 to 168 s each on 16 vCPUs (AMD EPYC)."]}